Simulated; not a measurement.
{"formula": "Sr2NiIrGe2", "space_group": "Ibam", "property": "electric field gradients and quadrupole couplings", "method": {"name": "r²SCAN+rVV10", "program": "our DFT code", "known_error": "These runs use's own PAW data, which differ from the ground state's."}, "notes": ["The gradients are for atoms at rest. Vzz is the tensor's principal value of largest size. A coupling is the size of eQVzz/h, for the isotope's tabulated quadrupole moment Q (Stone, IAEA, INDC(NDS)-0833, 2021).", "Spin–orbit coupling is left out, which can move the gradients at and beside Ir. In our tests it moved some heavy elements' by next to nothing, and Bi's in Bi₂Se₃ by over half."], "caution": "Some of these results are doubtful; see the notes after them.", "structure": {"cell": {"a": 5.655, "b": 17.604, "c": 5.829}, "sites": [["Sr", "8j", 0.248, 0.3474, 0], ["Ni", "4a", 0, 0, 0.25], ["Ir", "4b", 0.5, 0, 0.25], ["Ge", "8j", 0.2387, 0.0743, 0]], "relaxed_in": "r²SCAN+rVV10", "starting_structure": "a calculated one from the Alexandria database"}, "values": {"sites": {"Sr": {"Vzz_1e21_V_per_m2": -3.94, "asymmetry": 0.21, "isotope": "87Sr", "quadrupole_coupling_size_MHz": 29.1, "highest_NQR_line_MHz": 4.83}, "Ni": {"Vzz_1e21_V_per_m2": -2.07, "asymmetry": 0.29, "isotope": "61Ni", "quadrupole_coupling_size_MHz": 8.12, "highest_NQR_line_MHz": 4.11}, "Ir": {"Vzz_1e21_V_per_m2": -8.2, "asymmetry": 0.3, "Vzz_axis": "along c", "isotope": "191Ir", "quadrupole_coupling_size_MHz": 162, "highest_NQR_line_MHz": 82.1}, "Ge": {"Vzz_1e21_V_per_m2": 3.78, "asymmetry": 0.34, "isotope": "73Ge", "quadrupole_coupling_size_MHz": 17.9, "highest_NQR_line_MHz": 2.96}}}, "ground_state": {"method": "r²SCAN+rVV10", "program": "our DFT code", "energy_above_hull_meV_per_atom": 32, "magnetic_order": "none"}, "notes_on_the_results": {"notes": ["By Löwdin's projections in our DFT code, Ir's d orbitals hold 8.06 electrons, and dxy + dx²−y² − (dxz + dyz)/2 − dz² is +0.08, with z along the axis of Vzz. These counts move charge from anions to cations, so they compare only between sites with like neighbours, and to about 0.03 electron. A positive imbalance makes Vzz more positive, but uneven p orbitals, which aren't counted, often outweigh it.", "The gradient at Ir is less sure than the known error says.", "The gradient at Ni is less sure than the known error says. In our repeats of gradients over 0.3 × 10²¹ V/m² that passed our other checks, our DFT code's and VASP's sizes differed by over a quarter at 17 of 48 sites of Ni, against 4% of the sites of most other elements.", "At Sr, Ni and Ge, a coarser mesh of k-points may change the gradient by up to a quarter, or by 0.04 × 10²¹ V/m² where it is small."]}, "run_times": {"this_property": ["Our DFT code, r²SCAN+rVV10 single point with electric field gradients (12 atoms, 720 k-points): 76 s on 4 vCPUs (Intel Xeon).", "Our DFT code, r²SCAN+rVV10 single point with electric field gradients on a coarser k-mesh as a check (12 atoms, 288 k-points): 44 s on 4 vCPUs (Intel Xeon).", "Our DFT code, r²SCAN+rVV10 single point (12 atoms, 288 k-points): 22 s on 16 vCPUs (AMD EPYC).", "Together these used 14 vCPU-minutes."]}}